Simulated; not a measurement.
{"material": "Si₀.₉₀₆₂₅Sn₀.₀₉₃₇₅/Si₀.₅₆₂₅Ge₀.₄₃₇₅ on Si₀.₄₀₆₂₅Ge₀.₅₉₃₇₅(001)", "family": "junctions of silicon, germanium and tin", "design": {"substrate": "Si0.40625Ge0.59375", "face": "001", "first": "Si0.90625Sn0.09375", "second": "Si0.5625Ge0.4375"}, "junction": "Si₀.₉₀₆₂₅Sn₀.₀₉₃₇₅/Si₀.₅₆₂₅Ge₀.₄₃₇₅ on Si₀.₄₀₆₂₅Ge₀.₅₉₃₇₅(001)", "substrate": "Si0.40625Ge0.59375", "face": "001", "method": "VASP. Each layer is strained to the substrate's lattice and relaxed in r²SCAN+rVV10. Its band edges are HSE06's, plus the shift that spin–orbit coupling gives the valence edge in r²SCAN. A superlattice of the two, relaxed in r²SCAN, lines them up. An alloy's conduction edge is the centre of its lowest unfolded valley. Its valence edge comes from the centre of its cell's three top levels, split again by the standard three-band formula, with its parents' calculated splitting under this strain and the cell's own strength of spin–orbit coupling.", "check_against_measurements": {"summary": "Against 19 measured junctions on (001), the barrier for holes missed by 0.10 eV on average, which passed narrowly. Most were measured by only one laboratory each, 17 have pure silicon as one side, and only three differ in tin, by up to 10%. The four barriers for electrons all join silicon to alloys with at most 35% germanium, so those in germanium-rich or tin alloys are unchecked, as are junctions of germanium with its tin alloys, the (110) face and the gaps.", "properties": {"barrier for holes": {"bar": "met", "least_change_taken_as_resolved": "0.2 eV"}, "barrier for electrons": {"bar": "missed, with only four measured junctions against the six needed, though those were 0.05 eV off on average", "least_change_taken_as_resolved": "0.2 eV"}}}, "limits": "The atoms are at rest and the interfaces abrupt. Each layer is taken as coherent and uniform, whether or not it could be grown so. This method's gaps are mostly too small, by up to about 0.3 eV in cubic III–V compounds, 0.5 in cubic II–VI ones and 0.9 in ZnO, so it can close a narrow gap that is really open. Against the centre of the top levels in cells of 256 atoms, in r²SCAN without spin–orbit coupling, an alloy's valence edge was mostly within 0.04 eV, but up to 0.12 too low in alloys of very unlike anions, whose highest, partly localised level lay up to 0.18 above it. The small cell also mixes the valleys, so the conduction edge can lie 0.3 eV above the cell's lowest level, and is then uncertain by about 0.1.", "definition": "A barrier is the step in energy that a carrier meets in passing from the first layer into the second, as the mean of the superlattice's two interfaces. For electrons it is the second layer's conduction edge less the first's, and for holes the first layer's valence edge less the second's.", "barriers_eV": {"HSE06": {"electrons": 0.187, "holes": -0.094}, "HSE06 with spin–orbit coupling": {"electrons": 0.187, "holes": -0.084}}, "alignment_as_calculated": "of type II, with electrons in the first layer and holes in the second, whose edges lie 0.71 eV apart, though its smaller barrier is near enough to zero for the method's error to change the type", "first_layer": {"material": "Si0.90625Sn0.09375", "cell": "one special quasirandom structure of 32 atoms", "unstrained_a_by_Vegards_law_A": 5.535, "mean_strain_in_plane_percent": 0.47, "strain_along_growth_axis_percent": -0.46, "mean_tensile_stress_in_plane_GPa": 0.9, "mean_bond_lengths_A": {"Si–Si": 2.373, "Si–Sn": 2.53, "Sn–Sn": 2.694}, "band_gap_eV": {"HSE06": 0.836, "HSE06 with spin–orbit coupling": 0.793}, "HSE06_valleys_above_conduction_edge_eV": {"Δ": [0.15, 0.15, 0.0], "X": [0.24, 0.25, 0.1], "L": [0.88, 0.91, 0.9, 0.91], "Γ": [1.95]}, "splitting_of_top_two_valence_bands_from_its_parents_under_this_strain_eV": 0.043, "small_cells_own_highest_level_above_the_valence_edge_eV": 0.031, "structure_before_relaxing": {"cell_A": [[7.864, 0.0, 0.0], [0.0, 7.864, 0.0], [0.0, 0.0, 11.021]], "symbols": ["Si", "Si", "Si", "Si", "Si", "Si", "Si", "Si", "Si", "Si", "Si", "Si", "Si", "Si", "Si", "Si", "Si", "Si", "Si", "Si", "Si", "Si", "Sn", "Si", "Si", "Si", "Si", "Si", "Si", "Sn", "Si", "Sn"], "positions_A": [[0.0, 0.0, 0.689], [1.966, 0.0, 2.066], [1.966, 1.966, 3.444], [0.0, 1.966, 4.822], [0.0, 0.0, 6.2], [1.966, 0.0, 7.577], [1.966, 1.966, 8.955], [0.0, 1.966, 10.333], [0.0, 3.932, 0.689], [1.966, 3.932, 2.066], [1.966, 5.898, 3.444], [0.0, 5.898, 4.822], [0.0, 3.932, 6.2], [1.966, 3.932, 7.577], [1.966, 5.898, 8.955], [0.0, 5.898, 10.333], [3.932, 0.0, 0.689], [5.898, 0.0, 2.066], [5.898, 1.966, 3.444], [3.932, 1.966, 4.822], [3.932, 0.0, 6.2], [5.898, 0.0, 7.577], [5.898, 1.966, 8.955], [3.932, 1.966, 10.333], [3.932, 3.932, 0.689], [5.898, 3.932, 2.066], [5.898, 5.898, 3.444], [3.932, 5.898, 4.822], [3.932, 3.932, 6.2], [5.898, 3.932, 7.577], [5.898, 5.898, 8.955], [3.932, 5.898, 10.333]]}, "structure_after_relaxing": {"cell_A": [[7.864, 0.0, 0.0], [0.0, 7.864, 0.0], [0.0, 0.0, 11.019]], "symbols": ["Si", "Si", "Si", "Si", "Si", "Si", "Si", "Si", "Si", "Si", "Si", "Si", "Si", "Si", "Si", "Si", "Si", "Si", "Si", "Si", "Si", "Si", "Sn", "Si", "Si", "Si", "Si", "Si", "Si", "Sn", "Si", "Sn"], "positions_A": [[0.043, -0.008, 0.741], [1.949, -0.003, 2.122], [1.947, 1.945, 3.442], [0.02, 1.945, 4.787], [0.023, 0.0, 6.142], [1.947, 0.013, 7.55], [1.958, 1.962, 8.961], [0.132, 1.958, 10.455], [0.022, 3.953, 0.717], [1.948, 3.935, 2.122], [1.965, 5.916, 3.422], [0.036, 5.911, 4.768], [0.133, 3.922, 6.046], [1.941, 3.913, 7.542], [1.856, 5.897, 8.848], [0.033, 5.925, 10.349], [3.897, 0.092, 0.841], [5.917, 0.019, 2.098], [5.917, 1.966, 3.47], [3.911, 1.945, 4.793], [3.912, -0.023, 6.17], [5.921, -0.079, 7.448], [5.889, 1.859, 9.066], [3.787, 1.954, 10.466], [3.911, 3.845, 0.816], [5.916, 3.912, 2.095], [5.897, 5.896, 3.442], [3.893, 5.909, 4.77], [3.793, 3.941, 6.077], [5.913, 4.016, 7.452], [6.028, 6.023, 8.945], [3.918, 5.917, 10.345]]}}, "second_layer": {"material": "Si0.5625Ge0.4375", "cell": "one special quasirandom structure of 32 atoms", "unstrained_a_by_Vegards_law_A": 5.527, "mean_strain_in_plane_percent": 0.62, "strain_along_growth_axis_percent": -0.71, "mean_tensile_stress_in_plane_GPa": 1.2, "mean_bond_lengths_A": {"Ge–Ge": 2.442, "Si–Ge": 2.402, "Si–Si": 2.364}, "band_gap_eV": {"HSE06": 0.929, "HSE06 with spin–orbit coupling": 0.896}, "HSE06_valleys_above_conduction_edge_eV": {"Δ": [0.14, 0.15, 0.0], "X": [0.26, 0.26, 0.15], "L": [0.56, 0.56, 0.57, 0.55], "Γ": [1.64]}, "splitting_of_top_two_valence_bands_from_its_parents_under_this_strain_eV": 0.06, "small_cells_own_highest_level_above_the_valence_edge_eV": -0.003, "structure_before_relaxing": {"cell_A": [[7.864, 0.0, 0.0], [0.0, 7.864, 0.0], [0.0, 0.0, 10.99]], "symbols": ["Si", "Si", "Ge", "Si", "Si", "Si", "Ge", "Si", "Ge", "Si", "Si", "Si", "Ge", "Ge", "Si", "Ge", "Si", "Si", "Si", "Si", "Si", "Ge", "Si", "Ge", "Ge", "Ge", "Si", "Ge", "Ge", "Ge", "Si", "Ge"], "positions_A": [[0.0, 0.0, 0.687], [1.966, 0.0, 2.061], [1.966, 1.966, 3.435], [0.0, 1.966, 4.808], [0.0, 0.0, 6.182], [1.966, 0.0, 7.556], [1.966, 1.966, 8.93], [0.0, 1.966, 10.304], [0.0, 3.932, 0.687], [1.966, 3.932, 2.061], [1.966, 5.898, 3.435], [0.0, 5.898, 4.808], [0.0, 3.932, 6.182], [1.966, 3.932, 7.556], [1.966, 5.898, 8.93], [0.0, 5.898, 10.304], [3.932, 0.0, 0.687], [5.898, 0.0, 2.061], [5.898, 1.966, 3.435], [3.932, 1.966, 4.808], [3.932, 0.0, 6.182], [5.898, 0.0, 7.556], [5.898, 1.966, 8.93], [3.932, 1.966, 10.304], [3.932, 3.932, 0.687], [5.898, 3.932, 2.061], [5.898, 5.898, 3.435], [3.932, 5.898, 4.808], [3.932, 3.932, 6.182], [5.898, 3.932, 7.556], [5.898, 5.898, 8.93], [3.932, 5.898, 10.304]]}, "structure_after_relaxing": {"cell_A": [[7.864, 0.0, 0.0], [0.0, 7.864, 0.0], [0.0, 0.0, 10.975]], "symbols": ["Si", "Si", "Ge", "Si", "Si", "Si", "Ge", "Si", "Ge", "Si", "Si", "Si", "Ge", "Ge", "Si", "Ge", "Si", "Si", "Si", "Si", "Si", "Ge", "Si", "Ge", "Ge", "Ge", "Si", "Ge", "Ge", "Ge", "Si", "Ge"], "positions_A": [[-0.007, 0.02, 0.71], [1.959, -0.017, 2.036], [1.966, 1.951, 3.429], [-0.016, 1.93, 4.797], [0.022, -0.006, 6.148], [1.96, -0.016, 7.503], [1.936, 1.922, 8.918], [-0.018, 1.929, 10.307], [0.022, 3.91, 0.684], [1.957, 3.949, 2.087], [1.937, 5.913, 3.402], [0.002, 5.937, 4.77], [-0.008, 3.94, 6.12], [1.958, 3.951, 7.556], [1.966, 5.942, 8.89], [0.002, 5.937, 10.276], [3.938, -0.007, 0.735], [5.904, 0.001, 2.063], [5.899, 1.92, 3.458], [3.949, 1.928, 4.799], [3.912, 0.02, 6.174], [5.907, 0.003, 7.529], [5.927, 1.949, 8.945], [3.951, 1.93, 10.309], [3.91, 3.942, 0.713], [5.907, 3.929, 2.119], [5.926, 5.942, 3.431], [3.929, 5.935, 4.771], [3.941, 3.908, 6.15], [5.908, 3.929, 7.585], [5.899, 5.914, 8.916], [3.93, 5.938, 10.276]]}}, "superlattice_before_relaxing": {"cell_A": [[7.864, 0.0, 0.0], [0.0, 7.864, 0.0], [0.0, 0.0, 32.992]], "symbols": ["Si", "Si", "Si", "Si", "Si", "Si", "Si", "Si", "Si", "Si", "Si", "Si", "Si", "Si", "Si", "Si", "Si", "Si", "Si", "Si", "Si", "Si", "Sn", "Si", "Si", "Si", "Si", "Si", "Si", "Sn", "Si", "Sn", "Si", "Si", "Si", "Si", "Si", "Si", "Si", "Si", "Si", "Si", "Si", "Si", "Si", "Si", "Si", "Si", "Si", "Si", "Ge", "Si", "Si", "Si", "Ge", "Si", "Ge", "Si", "Si", "Si", "Ge", "Ge", "Si", "Ge", "Si", "Si", "Si", "Si", "Si", "Ge", "Si", "Ge", "Ge", "Ge", "Si", "Ge", "Ge", "Ge", "Si", "Ge", "Si", "Si", "Ge", "Si", "Ge", "Si", "Si", "Si", "Si", "Si", "Si", "Si", "Ge", "Ge", "Si", "Ge"], "positions_A": [[0.043, 7.856, 0.741], [1.949, 7.861, 2.122], [1.947, 1.945, 3.442], [0.02, 1.945, 4.787], [0.023, 0.0, 6.142], [1.947, 0.013, 7.55], [1.958, 1.962, 8.961], [0.132, 1.958, 10.455], [0.022, 3.953, 0.717], [1.948, 3.935, 2.122], [1.965, 5.916, 3.422], [0.036, 5.911, 4.768], [0.133, 3.922, 6.046], [1.941, 3.913, 7.542], [1.856, 5.897, 8.848], [0.033, 5.925, 10.349], [3.897, 0.092, 0.841], [5.917, 0.019, 2.098], [5.917, 1.966, 3.47], [3.911, 1.945, 4.793], [3.912, 7.841, 6.17], [5.921, 7.786, 7.448], [5.889, 1.859, 9.066], [3.787, 1.954, 10.466], [3.911, 3.845, 0.816], [5.916, 3.912, 2.095], [5.897, 5.896, 3.442], [3.893, 5.909, 4.77], [3.793, 3.941, 6.077], [5.913, 4.016, 7.452], [6.028, 6.023, 8.945], [3.918, 5.917, 10.345], [0.043, 7.856, 11.76], [1.949, 7.861, 13.141], [1.947, 1.945, 14.461], [0.02, 1.945, 15.807], [0.022, 3.953, 11.736], [1.948, 3.935, 13.141], [1.965, 5.916, 14.441], [0.036, 5.911, 15.787], [3.897, 0.092, 11.86], [5.917, 0.019, 13.117], [5.917, 1.966, 14.489], [3.911, 1.945, 15.812], [3.911, 3.845, 11.836], [5.916, 3.912, 13.114], [5.897, 5.896, 14.462], [3.893, 5.909, 15.789], [7.857, 0.02, 17.239], [1.959, 7.847, 18.564], [1.966, 1.951, 19.958], [7.848, 1.93, 21.326], [0.022, 7.859, 22.677], [1.96, 7.848, 24.032], [1.936, 1.922, 25.447], [7.846, 1.929, 26.836], [0.022, 3.91, 17.213], [1.957, 3.949, 18.615], [1.937, 5.913, 19.931], [0.002, 5.937, 21.299], [7.856, 3.94, 22.649], [1.958, 3.951, 24.085], [1.966, 5.942, 25.419], [0.002, 5.937, 26.805], [3.938, 7.857, 17.264], [5.904, 0.001, 18.592], [5.899, 1.92, 19.987], [3.949, 1.928, 21.328], [3.912, 0.02, 22.703], [5.907, 0.003, 24.058], [5.927, 1.949, 25.474], [3.951, 1.93, 26.837], [3.91, 3.942, 17.242], [5.907, 3.929, 18.648], [5.926, 5.942, 19.959], [3.929, 5.935, 21.3], [3.941, 3.908, 22.679], [5.908, 3.929, 24.114], [5.899, 5.914, 25.445], [3.93, 5.938, 26.805], [7.857, 0.02, 28.214], [1.959, 7.847, 29.54], [1.966, 1.951, 30.933], [7.848, 1.93, 32.302], [0.022, 3.91, 28.188], [1.957, 3.949, 29.591], [1.937, 5.913, 30.906], [0.002, 5.937, 32.274], [3.938, 7.857, 28.24], [5.904, 0.001, 29.567], [5.899, 1.92, 30.962], [3.949, 1.928, 32.303], [3.91, 3.942, 28.217], [5.907, 3.929, 29.623], [5.926, 5.942, 30.935], [3.929, 5.935, 32.275]]}, "superlattice_after_relaxing": {"cell_A": [[7.864, 0.0, 0.0], [0.0, 7.864, 0.0], [0.0, 0.0, 32.992]], "symbols": ["Si", "Si", "Si", "Si", "Si", "Si", "Si", "Si", "Si", "Si", "Si", "Si", "Si", "Si", "Si", "Si", "Si", "Si", "Si", "Si", "Si", "Si", "Sn", "Si", "Si", "Si", "Si", "Si", "Si", "Sn", "Si", "Sn", "Si", "Si", "Si", "Si", "Si", "Si", "Si", "Si", "Si", "Si", "Si", "Si", "Si", "Si", "Si", "Si", "Si", "Si", "Ge", "Si", "Si", "Si", "Ge", "Si", "Ge", "Si", "Si", "Si", "Ge", "Ge", "Si", "Ge", "Si", "Si", "Si", "Si", "Si", "Ge", "Si", "Ge", "Ge", "Ge", "Si", "Ge", "Ge", "Ge", "Si", "Ge", "Si", "Si", "Ge", "Si", "Ge", "Si", "Si", "Si", "Si", "Si", "Si", "Si", "Ge", "Ge", "Si", "Ge"], "positions_A": [[-0.015, 7.862, 0.716], [1.968, 7.871, 2.015], [1.973, 1.934, 3.382], [0.027, 1.94, 4.728], [0.03, 0.004, 6.111], [1.944, 0.016, 7.537], [1.957, 1.964, 8.954], [0.138, 1.959, 10.458], [-0.011, 3.929, 0.718], [1.968, 3.918, 2.051], [1.969, 5.921, 3.345], [0.054, 5.912, 4.734], [0.141, 3.915, 6.01], [1.938, 3.91, 7.526], [1.853, 5.896, 8.835], [0.037, 5.927, 10.345], [3.947, 0.015, 0.723], [5.896, -0.009, 2.092], [5.892, 1.963, 3.436], [3.905, 1.941, 4.776], [3.907, 7.839, 6.156], [5.924, 7.787, 7.431], [5.889, 1.86, 9.063], [3.779, 1.954, 10.471], [3.943, 3.913, 0.725], [5.896, 3.934, 2.088], [5.895, 5.893, 3.452], [3.876, 5.911, 4.745], [3.786, 3.941, 6.057], [5.917, 4.014, 7.429], [6.029, 6.023, 8.935], [3.913, 5.92, 10.344], [0.056, 7.856, 11.769], [1.944, 7.859, 13.198], [1.937, 1.969, 14.507], [-0.003, 1.946, 15.855], [0.027, 3.958, 11.74], [1.943, 3.946, 13.168], [1.962, 5.902, 14.52], [-0.021, 5.923, 15.822], [3.88, 0.093, 11.876], [5.92, 0.027, 13.102], [5.926, 1.963, 14.485], [3.934, 1.946, 15.812], [3.904, 3.847, 11.845], [5.919, 3.912, 13.111], [5.899, 5.907, 14.438], [3.95, 5.924, 15.816], [7.853, -0.004, 17.195], [1.966, 7.839, 18.518], [1.968, 1.948, 19.922], [7.851, 1.927, 21.306], [0.023, 7.858, 22.668], [1.959, 7.847, 24.034], [1.935, 1.916, 25.464], [7.849, 1.923, 26.866], [0.009, 3.94, 17.2], [1.967, 3.958, 18.582], [1.947, 5.917, 19.908], [0.003, 5.94, 21.275], [7.857, 3.94, 22.639], [1.958, 3.951, 24.091], [1.966, 5.945, 25.434], [0.006, 5.941, 26.834], [3.942, 7.865, 17.182], [5.897, 0.005, 18.552], [5.897, 1.915, 19.967], [3.947, 1.924, 21.312], [3.912, 0.022, 22.702], [5.909, 0.004, 24.064], [5.929, 1.946, 25.496], [3.951, 1.924, 26.869], [3.922, 3.936, 17.187], [5.897, 3.927, 18.635], [5.917, 5.948, 19.936], [3.93, 5.939, 21.293], [3.942, 3.906, 22.675], [5.91, 3.927, 24.124], [5.9, 5.917, 25.465], [3.927, 5.942, 26.835], [7.859, 0.02, 28.264], [1.957, 7.847, 29.607], [1.965, 1.958, 31.007], [7.832, 1.959, 32.374], [0.027, 3.909, 28.219], [1.955, 3.948, 29.639], [1.933, 5.903, 30.974], [-0.002, 5.901, 32.359], [3.938, 7.855, 28.292], [5.907, -0.001, 29.63], [5.9, 1.938, 31.008], [3.965, 1.96, 32.372], [3.906, 3.942, 28.251], [5.909, 3.931, 29.65], [5.931, 5.923, 30.991], [3.935, 5.9, 32.34]]}, "run_times": ["r²SCAN+rVV10 relaxation of a strained layer in VASP, 2 runs (32 atoms): 1,219 to 1,442 s each on 16 vCPUs (AMD EPYC).", "r²SCAN and HSE06 levels of a strained layer in VASP, 2 runs (32 atoms): 751 to 1,322 s each on 16 vCPUs (AMD EPYC).", "r²SCAN levels of a strained layer, without and with spin–orbit coupling, in VASP, 2 runs (32 atoms): 329 to 504 s each on 16 vCPUs (AMD EPYC, Intel Xeon).", "r²SCAN relaxation of the superlattice in VASP (96 atoms): 402 s on 60 vCPUs (Intel Xeon)."]}